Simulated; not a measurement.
{"formula": "La3Mg9Ag2", "space_group": "Immm", "property": "electric field gradients and quadrupole couplings", "method": {"name": "r²SCAN", "program": "dft", "known_error": "In our tests on 74 crystals, 83 quadrupole couplings of various elements lay typically 10% from the measured ones, and within 25% four times in five, though small ones can be far off."}, "notes": ["The gradients are for atoms at rest. Vzz is the tensor's principal value of largest size. A coupling is the size of eQVzz/h, for the isotope's tabulated quadrupole moment Q (Stone, IAEA, INDC(NDS)-0833, 2021). A site's number counts its element's sites in the structure's order."], "caution": "Some of these results are doubtful; see the notes after them.", "structure": {"cell": {"a": 5.036, "b": 11.406, "c": 12.488}, "sites": [["La", "2a", 0, 0, 0], ["La", "4i", 0, 0, 0.2877], ["Mg", "2d", 0.5, 0, 0.5], ["Mg", "8l", 0, 0.2788, 0.1311], ["Mg", "8l", 0, 0.3618, 0.3651], ["Ag", "4h", 0, 0.1627, 0.5]], "relaxed_in": "r²SCAN", "starting_structure": "a calculated one from the Alexandria database"}, "values": {"sites": {"La1": {"Vzz_1e21_V_per_m2": 14.8, "asymmetry": 0.18, "Vzz_axis": "along c (towards a neighbouring La)", "isotope": "139La", "quadrupole_coupling_size_MHz": 73.7, "highest_NQR_line_MHz": 15.7}, "La2": {"Vzz_1e21_V_per_m2": 3.57, "asymmetry": 0.62, "Vzz_axis": "along c (towards a neighbouring La)", "isotope": "139La", "quadrupole_coupling_size_MHz": 17.8, "highest_NQR_line_MHz": 3.65}, "Mg1": {"Vzz_1e21_V_per_m2": 0.23, "asymmetry": 0.49, "isotope": "25Mg", "quadrupole_coupling_size_MHz": 1.12, "highest_NQR_line_MHz": 0.322}, "Mg2": {"Vzz_1e21_V_per_m2": 0.9, "asymmetry": 0.84, "isotope": "25Mg", "quadrupole_coupling_size_MHz": 4.31, "highest_NQR_line_MHz": 1.17}, "Mg3": {"Vzz_1e21_V_per_m2": 0.64, "asymmetry": 0.16, "isotope": "25Mg", "quadrupole_coupling_size_MHz": 3.1, "highest_NQR_line_MHz": 0.925}, "Ag": {"Vzz_1e21_V_per_m2": -5.18, "asymmetry": 0.91}}}, "ground_state": {"method": "r²SCAN", "program": "dft", "energy_above_hull_meV_per_atom": 89, "magnetic_order": "none"}, "notes_on_the_results": {"notes": ["At Mg1, Mg2, Mg3 and Ag, a coarser mesh of k-points may change the gradient by up to a quarter, or by 0.04 × 10²¹ V/m² where it is small.", "Where the asymmetry is near 1, Vzz's sign and axis say little."]}, "run_times": {"this_property": ["r²SCAN single point with electric field gradients, 2 runs (14 atoms): 23 s (288 k-points) and 32 s (640 k-points) on 16 vCPUs (Intel Xeon)."]}}